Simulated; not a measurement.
{"formula": "NaAg2InF6", "space_group": "P2_1/c", "property": "Bader charges", "method": {"name": "r²SCAN, with Bader's analysis of the density", "program": "our DFT code", "known_error": "In our tests on over 100 crystals, our DFT code's and VASP's mean charges of an element differed by 0.01 e in the median, and by about 0.3 e at most, in perchlorates, where our DFT code's match a calculation with all the electrons."}, "notes": ["A Bader charge is not an oxidation state: in a salt it's usually smaller, and in an alloy it also counts how the atoms share the space.", "Our own script averages the atoms' charges, and gives any maximum of the density on a bond between two like atoms of a non-metal or metalloid to those atoms.", "The remaining notes are on the crystal's structure and ground state.", "r²SCAN puts Cu's and Ag's filled d levels too high, so such a compound's gap is typically 1 to 2 eV too narrow, and can close."], "values": {"mean_charges_e": {"Na": 0.91, "Ag": 0.79, "In": 2.18, "F": -0.78}, "mean_basin_volumes_Å3": {"Na": 7.7, "Ag": 19.3, "In": 10.9, "F": 14.0}}, "structure": {"cell": {"a": 5.775, "b": 5.942, "c": 9.993, "beta": 124.56}, "sites": [["Na", "2a", 0, 0, 0], ["Ag", "4e", 0.2275, 0.0552, 0.747], ["In", "2d", 0.5, 0, 0.5], ["F", "4e", 0.1575, 0.1925, 0.4468], ["F", "4e", 0.2464, 0.7151, 0.433], ["F", "4e", 0.3753, 0.0471, 0.2609]], "relaxed_in": "r²SCAN", "starting_structure": "a calculated one from the Alexandria database"}, "ground_state": {"method": "r²SCAN", "program": "our DFT code", "energy_above_hull_meV_per_atom": 0, "magnetic_order": "none"}, "run_times": {"this_property": ["Our DFT code, r²SCAN single point with Bader charges (20 atoms, 150 k-points): 16 s on 16 vCPUs (Intel Xeon)."]}}